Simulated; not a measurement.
{"formula": "SmCu3Mn4O12", "space_group": "Im-3", "property": "band gap", "method": {"name": "HSE06, without phonons or spin–orbit coupling", "program": "our DFT code", "known_error": "In our tests HSE06 and r²SCAN disagreed on which magnets are half-metals, as on Co₂MnSi and Co₂FeSi, and we have no test of one spin's gap against measurement."}, "notes": ["HSE06 exaggerates a metal's splitting of the spins, and can make a half-metal of one that really has no such gap, or no moments.", "The calculation keeps the crystal's symmetry, so it could miss a gap that needs orbitals or charges to order, or atoms to pair.", "The remaining notes are on the crystal's structure and ground state.", "Sm is calculated as trivalent, with its 4f electrons held in the core, so their moment and levels are left out. Its PAW file is pslibrary's, regenerated with an added f projector that was set by agreement with VASP.", "r²SCAN binds monovalent Cu in oxides too weakly against divalent Cu and the metal, by about 0.1 eV for each Cu atom in our test against measurement. So it makes Cu₂O unstable against CuO and Cu, though the real one is stable.", "r²SCAN+U can choose the wrong magnetic order, or give one to a crystal that really has none."], "caution": "The crystal's structure or ground state is in some doubt; see the notes after the results.", "structure": {"cell": {"a": 7.278}, "sites": [["Sm", "2a", 0, 0, 0], ["Cu", "6b", 0, 0.5, 0.5], ["Mn", "8c", 0.25, 0.25, 0.25], ["O", "24g", 0, 0.1785, 0.2996]], "relaxed_in": "r²SCAN+U (U = 1.7 eV on Mn)", "starting_structure": "a calculated one from the Materials Project"}, "values": {"band_gap_eV": 0.0, "gap_of_one_spin_eV": 3.34, "sizes_of_the_largest_moments_within_atomic_spheres_μB": {"Mn": 2.91, "Cu": 0.73}}, "ground_state": {"method": "r²SCAN+U", "program": "our DFT code", "energy_above_hull_meV_per_atom": 2, "band_gap_eV": 0.0, "magnetic_order_without_4f_moments": "ferrimagnetic"}, "notes_on_the_results": {"notes": ["It is a half-metal in HSE06: the minority spin has a gap of 3.34 eV, with the Fermi level about 1.7 eV above the gap's lower edge.", "In r²SCAN+U it is a half-metal too.", "The remaining notes are on the crystal's structure and ground state.", "The crystal comes out as a metal with its U, which suits insulators: a U favours moments, and an order of charges or orbitals that would open a gap can be missed."]}, "run_times": {"this_property": ["Our DFT code, HSE06 single point with band energies, 2 runs (20 atoms, 5×5×5 k-mesh, bands at 5 k-points, spin-polarised): 6.4 to 14 min each on 16 vCPUs (AMD EPYC).", "Our DFT code, PBEsol+U single point, 6 runs (20 atoms, 3×3×3 k-mesh, spin-polarised): 8 to 20 s each on 4 vCPUs (AMD EPYC), summing to 96 s.", "Our DFT code, PBEsol+U search for the lowest filling of the orbitals (20 atoms, 3×3×3 k-mesh, spin-polarised, light settings): 8 s on 4 vCPUs (AMD EPYC).", "Together these used 5.6 vCPU-hours."]}}